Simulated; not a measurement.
{"fragment": "RhF3", "formula": "RhF3", "face": "Rh(111)", "about": "Part of a network of reactions for the thermal atomic layer deposition of Rh on itself. The slab was cut from the crystal at rev-vdW-DF2's lattice (a = 3.811 Å), and is 6.6 Å thick, with its lowest 50% of atoms held. In rev-vdW-DF2's tests of this slab with Cl, CO and an adatom, a finer k-mesh than the energies' moved an energy of adsorption by up to 0.01 eV (0.6%), a wider cell (where the site was the same) by 0.04 eV (2.1%), and more held layers by 0.06 eV (3.0%), where the percentages are of those energies' mean size. The clean slab has no moment in rev-vdW-DF2, but r²SCAN+rVV10 has a magnetic state that is 3 meV an atom lower, which isn't used.", "method": "Plane-wave PAW DFT. rev-vdW-DF2 made the structures and vibrations, from starts that learned potentials proposed, and r²SCAN+rVV10, optB88-vdW and RPBE are single points on those structures. optB88-vdW is close kin to rev-vdW-DF2, so their agreement shows little, and RPBE has no dispersion, so it binds large fragments too weakly. A star marks what is adsorbed. Each fragment is alone in its cell on a clean face, where a film that grows is crowded and rough. Energies are electronic, with no zero-point energy unless they say so. The slab is Rh64, with its lowest 32 atoms held, in a cell of 1.01 nm² by 22.5 Å, with a dipole correction. Its k-mesh is 2×2 shifted for structures and 3×3 shifted for energies, which are extrapolated from a Gaussian smearing of 0.2 eV. Each energy had a search for lower electronic states. rev-vdW-DF2's also tested for a magnet, and the other methods have spin only where it found one. Free molecules and solids were relaxed in rev-vdW-DF2 too, in cells and meshes of their own, and each method has one cutoff for them and the slab. Atoms count as bonded within 1.22 times the sum of their covalent radii plus 0.1 Å, and hollows of different stacking aren't told apart. Wavenumbers are with the slab held still, so by the reduced mass the stretch of a bond to one of its atoms is too low, by up to about half where that atom is much the lighter.", "search": "The learned potential PET-MAD relaxed 112 starts, which were made by docking it at random sites. It then tried 64 changes to the lowest. Another learned potential relaxed 144 more starts. DFT relaxed 2 of the proposed structures.", "known_errors": ["Against 9 binding energies of H, O and small molecules on Ru, Rh and Ir, derived from measurements, the mean absolute error was 0.33 eV (29% of the mean size) in rev-vdW-DF2, 0.49 (43%) in r²SCAN+rVV10, 0.33 (29%) in optB88-vdW and 0.29 (25%) in RPBE. In rev-vdW-DF2, all of them were too strong. RPBE's error is mostly that of NH₃ and two alkanes, which it binds too weakly or not at all. In rev-vdW-DF2, 7 differences between them of over 0.2 eV (0.61 on average) were 25% off, and 100% had the right sign. So rev-vdW-DF2 missed our pass mark (0.2 eV and 25%, with differences under 50% off and 85% right in sign). Trends between faces are barely tested. No measured case had a halogen, a precursor or a large ligand, or was on Mo or a compound.", "In all 26 whole reactions that were checked against tabulated enthalpies (of metal halides, carbonyls and RuO₄), all four methods put the way from the gaseous precursor to the film too far uphill, by a mean 1.6 to 1.9 eV a molecule (47% to 57% of the mean size). Their spread doesn't show this error, and how it's shared among the steps is unknown.", "A random 75 early fragments were searched again, about three times as hard and from another seed. In rev-vdW-DF2 that found a state over 0.1 eV lower (3% of a mean formation energy) in 6 of them, by at most 0.8 eV. The larger ones among them had had about 50 to 65 starts on PET-MAD, where later ones have 112."], "first_starts_that_became_something_else_on_PET-MAD": {"RhF2* + F*": 41, "RhF* + 2 F*": 3}, "adsorption_energy_eV": {"reaction": "RhF3(g) → RhF3*", "unpaired_electrons_in_the_gas": 2, "rev-vdW-DF2": -3.71, "r²SCAN+rVV10": -4.02, "optB88-vdW": -3.75, "RPBE": -2.51, "range": "1.51 eV, 43% of their mean size (0.31 eV without RPBE)", "signs": "agree"}, "formation_energy_eV": {"reaction": "Rh(solid) + 3 HF(g) → RhF3* + 1.5 H2(g)", "rev-vdW-DF2": 1.11, "r²SCAN+rVV10": 0.7, "optB88-vdW": 0.82, "RPBE": 1.72, "range": "1.02 eV, 94% of their mean size (0.41 eV without RPBE)", "signs": "agree"}, "desorption": {"about": "Whole, by detailed balance with an ideal gas, assuming that every collision sticks with no barrier, on 15 sites a nm². It may react sooner. The adsorbate's atoms vibrate harmonically on a rigid slab, with imaginary modes and those under 50 cm⁻¹ raised to that, which understates the entropy of what is loosely bound.", "°C": [200, 300, 400], "rev-vdW-DF2_zero_point_change_on_adsorbing_eV": 0.03, "free_energy_of_adsorption_at_10_Pa_eV": {"rev-vdW-DF2": [-2.32, -2.05, -1.77], "r²SCAN+rVV10": [-2.63, -2.35, -2.08], "optB88-vdW": [-2.36, -2.08, -1.81], "RPBE": [-1.12, -0.84, -0.57]}, "log10_rate_constant_per_s": {"rev-vdW-DF2": [-20.9, -14.2, -9.6], "r²SCAN+rVV10": [-24.2, -16.9, -11.8], "optB88-vdW": [-21.3, -14.5, -9.8], "RPBE": [-8.1, -3.6, -0.5], "range": [16.1, 13.3, 11.3], "range_without_RPBE": [3.3, 2.7, 2.2]}}, "in_rev-vdW-DF2": {"bonded": "Rh to 3 Rh; F to 1 Rh (×2)", "bonds_to_the_slab_Å": {"Rh1–Rh(s)": [2.46, 2.46, 3.1], "F2–Rh(s)": [2.09], "F4–Rh(s)": [2.09]}, "own_bonds_Å": {"Rh1–F2": 2.01, "Rh1–F3": 1.89, "Rh1–F4": 2.02}, "bader_charge_e": -0.75, "bader_charges_e": {"Rh1": 0.93, "F2": -0.58, "F3": -0.52, "F4": -0.58}, "work_function_eV": {"clean": 5.43, "with_it": 6.57}, "d_band_centre_of_the_bonded_atoms_when_clean_eV": -1.77, "largest_move_of_a_slab_atom_Å": 0.08, "wavenumbers_cm-1": "51 53 106 109 125 180 201 329 352 401 433 586", "structure_Å": "Rh1 0.00 0.00 2.08; F2 1.74 -1.00 2.11; F3 -0.05 0.03 3.97; F4 -1.75 1.01 2.09; Rh(s) -0.76 -1.17 0.05; Rh(s) 0.63 1.25 0.05; Rh(s) 2.02 -1.17 0.04; Rh(s) -2.10 1.21 0.04"}, "doubts": ["Some of these results are doubtful; see the notes after them."], "notes_on_the_results": {"doubts": ["In DFT 1 of its 2 starts didn't stay whole, and the lowest of those became RhF2* + F*, so this minimum may be a high and short-lived one, whose energy is no guide to how strongly the face binds it."]}, "run_times": ["a search for a fragment's poses with the learned potential PET-MAD (68 atoms): 566 s on 16 vCPUs (AMD EPYC).", "relaxations with a learned potential, and not DFT (68 atoms): 6 s on one shared H100.", "rev-vdW-DF2 relaxation of a slab, 3 runs (64 to 68 atoms): 27 to 338 s each on 16 vCPUs (AMD EPYC).", "rev-vdW-DF2 single point on a slab, with a search for lower electronic states, 3 runs (64 to 68 atoms): 21 to 377 s each on 16 vCPUs (AMD EPYC).", "r²SCAN+rVV10 single point on a slab, with a search for lower electronic states, 2 runs (64 to 68 atoms): 103 to 187 s each on 16 vCPUs (AMD EPYC).", "optB88-vdW single point on a slab, with a search for lower electronic states, 2 runs (64 to 68 atoms): 43 to 61 s each on 16 vCPUs (AMD EPYC).", "RPBE single point on a slab, with a search for lower electronic states, 2 runs (64 to 68 atoms): 26 to 51 s each on 16 vCPUs (AMD EPYC).", "rev-vdW-DF2 force constants of an adsorbate by finite differences in the DFT code (68 atoms): 415 s on 16 vCPUs (AMD EPYC)."]}